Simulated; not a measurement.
{"material": "amorphous SiO₂/largely crystalline HfO₂ with an oxide layer of 75% Ba and 25% Pb", "family": "dipole layers between amorphous silica and largely crystalline hafnia", "design": {"dopant": "Pb", "codopant": "Ba", "share": 75}, "added_cations_1e14_per_cm2": {"Ba": 5.44, "Pb": 1.81}, "method": "Learned potentials made this structure. NEP89 quenched the two films, and PET-MAD relaxed them, and then, with every mass set to 25 u, melted the middle of the stack at 5000 K, held it at 3200 K for 4.5 ps, cooled it to 1400 K in 9 ps and then to 100 K, and relaxed it. r²SCAN at 500 eV (PAW, Γ point, dipole correction) then relaxed it for up to 12 steps, towards 0.12 eV/Å. Atoms tagged 0 stayed where the potentials put them, and those tagged 2 moved as one body. The undoped stacks' and crystalline oxides' values were calculated beforehand in the DFT code, with the same PAW files. A threshold shift is the vacuum step of a blank, which is the same stack with a layer of HfO₂, less this stack's.", "check_against_measurements": "This method missed its check: for six elements, differences between mean shifts were 0.32 V off, where 0.25 was allowed and predicting no change gives 0.44. That supports a large change's direction, and not its size. The other quantities are unchecked. No measured shift was compared for Ba. No measured shift was compared for Pb.", "limits": "There is no silicon channel, gate metal or fixed charge, and the layer was put at the interface by hand. The potentials have no explicit long-range electrostatics. PET-MAD's energies favour large dipoles more than r²SCAN's do, so it probably exaggerates differences between layers. The slab's free faces can set its gap. The melt's height is fixed by an assumed volume for each oxide, which the added thickness mostly repeats.", "note": "This is one small glass. Its step scatters from glass to glass by 0.6 to 1.2 V, depending on the layer, so only the mean of many is a prediction. A state's shares are as the DFT code divides it among the atoms, and another division would give other shares.", "zero_of_the_shifts": "The blank only adds HfO₂ to HfO₂, which should shift nothing, yet its vacuum step lies 0.26 ± 0.05 V from that of the stack with no layer, for an unknown cause. So the zero of these shifts is unsure by about that much, and those from the blank were mostly more negative than the measured ones.", "threshold_shift_of_all_cells_V": {"mean": -1.368, "standard_error": 0.085, "cells": 128, "mean_from_the_stack_with_no_layer": -1.103}, "r2SCAN": {"vacuum_step_hafnia_less_silica_eV": -1.039, "slab_gap_eV": 3.91, "highest_filled_state_shares": {"O": 0.94, "Si": 0.05, "Hf": 0.0, "Pb": 0.01, "Ba": 0.01}, "lowest_empty_state_shares": {"O": 0.44, "Si": 0.02, "Hf": 0.18, "Pb": 0.28, "Ba": 0.08}, "threshold_shift_V": -0.641, "largest_force_left_eV_per_angstrom": 0.335, "dopants": {"Ba": {"effective_coordination_number": 5.46, "oxygen_bond_angstrom": 2.728, "share_of_its_oxygens_on_Si": 0.64, "share_of_its_oxygens_on_Hf": 0.43}, "Pb": {"effective_coordination_number": 3.1, "oxygen_bond_angstrom": 2.277, "share_of_its_oxygens_on_Si": 0.83, "share_of_its_oxygens_on_Hf": 0.33}}, "Si_O_Si_bridges": 41, "oxygens_on_one_Si": 14, "O_O_bonds": 0}, "structure_from_the_learned_potentials": {"cell_angstrom": [10.5, 10.5, 30.0], "elements": "O O Si O O Si O Si Si O O O Si O O O O O O O O O O Si O O O O O Si Si O Si Si O O O O Si O O O O Si Si O Si Si Si O O Si Si O Si O O O Si O O O Si O Si O O Si O O O Si O O Hf O O O Hf O Hf O O O O O O Hf O O Hf O O O O O Hf O Hf O Hf O Hf O Hf Hf O Hf Hf Hf O Hf O O Hf O O Hf O Hf O Hf O O O O O O O O Hf Hf O Hf O O O O Hf O Hf O O O O O Pb O O O Ba Ba O Ba O Ba Pb Ba O Ba", "tags": "1011100100000111101111000110011001011110001000101000001011010010000110101212212112111221121111211222112222122221212121221122122111121112222112121111111111111111", "positions_angstrom": [[6.902, 7.744, 11.6], [4.267, 9.809, 8.915], [4.307, 2.562, 16.36], [7.726, 1.963, 14.619], [0.46, 1.627, 10.597], [1.011, 0.326, 6.867], [6.202, 9.382, 6.994], [8.515, 0.041, 12.277], [4.406, 6.244, 7.336], [1.91, 1.123, 5.766], [3.037, 5.492, 7.727], [6.726, 3.792, 5.306], [10.164, 8.204, 6.755], [1.112, 6.744, 10.213], [9.496, 0.222, 13.583], [2.859, 7.103, 12.095], [8.443, 1.556, 11.683], [7.624, 4.59, 7.725], [2.84, 2.216, 15.742], [7.047, 10.034, 12.78], [4.229, 3.999, 17.188], [3.125, 1.012, 10.415], [8.337, 10.475, 7.985], [10.288, 6.881, 9.296], [7.386, 8.302, 9.033], [1.848, 3.873, 9.466], [8.762, 9.549, 11.009], [5.408, 3.419, 7.588], [9.9, 5.67, 8.29], [1.602, 7.865, 11.321], [6.441, 8.492, 12.985], [10.489, 1.35, 7.573], [3.357, 1.663, 6.293], [1.191, 3.175, 10.796], [8.288, 2.269, 6.653], [10.094, 3.777, 10.968], [2.136, 3.245, 12.049], [0.816, 4.176, 16.741], [8.033, 8.15, 10.517], [9.252, 4.658, 5.803], [2.946, 2.609, 7.574], [0.332, 9.541, 6.142], [2.284, 9.062, 10.432], [2.288, 4.052, 7.902], [7.985, 3.82, 6.334], [8.599, 2.178, 9.289], [9.458, 2.313, 10.658], [4.647, 9.438, 7.374], [2.785, 10.265, 9.491], [0.233, 6.815, 6.12], [1.908, 10.267, 8.092], [6.268, 4.406, 8.578], [8.918, 1.454, 7.891], [4.84, 5.424, 5.97], [8.914, 0.927, 15.043], [10.433, 8.205, 8.369], [0.62, 8.558, 12.331], [6.187, 3.832, 10.045], [7.622, 9.087, 7.648], [9.094, 6.976, 10.384], [4.16, 0.255, 6.52], [5.475, 5.844, 8.545], [6.1, 2.013, 14.175], [4.175, 7.852, 7.126], [10.364, 5.351, 6.758], [8.543, 8.26, 6.595], [1.026, 4.237, 6.901], [3.557, 7.592, 13.53], [2.617, 8.454, 14.474], [4.233, 2.712, 5.376], [5.335, 0.633, 14.499], [5.255, 3.833, 5.992], [8.286, 9.441, 19.23], [6.617, 0.767, 24.633], [9.386, 0.674, 19.487], [6.62, 4.266, 24.643], [1.366, 0.765, 24.634], [8.041, 0.745, 21.028], [2.661, 9.507, 24.265], [0.224, 7.824, 20.996], [6.725, 5.869, 20.61], [9.387, 2.515, 22.874], [5.546, 9.594, 18.955], [0.302, 2.144, 18.808], [2.734, 0.831, 20.744], [9.058, 7.767, 24.686], [6.665, 6.013, 22.682], [6.97, 2.488, 20.557], [7.887, 4.24, 20.529], [6.662, 9.517, 22.676], [4.304, 4.116, 19.22], [0.244, 0.794, 21.027], [0.325, 9.624, 18.962], [8.202, 6.744, 19.643], [6.666, 2.523, 22.68], [3.992, 7.326, 17.323], [1.375, 6.016, 20.581], [1.414, 6.011, 22.682], [2.664, 2.511, 24.267], [6.618, 7.768, 24.635], [6.784, 9.627, 20.578], [8.127, 2.092, 18.888], [7.913, 9.513, 24.26], [4.134, 9.509, 22.874], [10.5, 0.765, 23.16], [7.914, 2.513, 24.264], [2.793, 7.551, 20.436], [7.914, 6.014, 24.267], [2.662, 6.009, 24.269], [10.499, 7.764, 23.161], [3.807, 7.761, 24.692], [4.192, 0.79, 19.244], [3.812, 4.259, 24.694], [5.462, 0.682, 20.98], [5.248, 7.761, 23.164], [4.733, 1.198, 17.187], [4.136, 6.011, 22.881], [1.225, 2.38, 16.927], [1.366, 7.761, 24.637], [0.003, 4.264, 23.164], [5.443, 2.508, 19.246], [1.659, 9.498, 20.487], [9.058, 0.761, 24.685], [9.385, 9.515, 22.868], [0.61, 6.374, 18.801], [3.806, 0.756, 24.687], [1.416, 2.521, 22.68], [5.342, 5.905, 19.077], [0.283, 4.233, 20.984], [5.729, 7.813, 20.947], [4.315, 7.919, 19.121], [5.253, 4.263, 23.168], [4.1, 6.204, 14.171], [1.531, 2.524, 20.448], [2.82, 2.384, 18.728], [4.139, 2.514, 22.88], [1.412, 9.512, 22.678], [9.062, 4.262, 24.687], [5.248, 0.761, 23.162], [5.391, 4.245, 21.074], [9.646, 7.87, 18.876], [1.369, 4.264, 24.642], [3.047, 9.581, 18.958], [9.386, 6.014, 22.878], [5.786, 2.57, 12.72], [10.209, 1.549, 15.801], [5.794, 9.847, 16.165], [9.34, 7.38, 16.999], [7.049, 7.803, 14.312], [2.675, 4.428, 20.296], [1.837, 6.587, 16.265], [2.04, 0.31, 12.89], [5.451, 3.076, 15.283], [9.271, 4.398, 18.373], [8.284, 10.161, 15.841], [4.273, 4.631, 11.896], [9.238, 8.244, 14.956], [5.73, 1.384, 10.456], [4.838, 8.544, 13.028], [5.722, 5.896, 15.998]]}, "structure_after_r2SCAN": {"cell_angstrom": [10.5, 10.5, 30.0], "elements": "O O Si O O Si O Si Si O O O Si O O O O O O O O O O Si O O O O O Si Si O Si Si O O O O Si O O O O Si Si O Si Si Si O O Si Si O Si O O O Si O O O Si O Si O O Si O O O Si O O Hf O O O Hf O Hf O O O O O O Hf O O Hf O O O O O Hf O Hf O Hf O Hf O Hf Hf O Hf Hf Hf O Hf O O Hf O O Hf O Hf O Hf O O O O O O O O Hf Hf O Hf O O O O Hf O Hf O O O O O Pb O O O Ba Ba O Ba O Ba Pb Ba O Ba", "tags": "1011100100000111101111000110011001011110001000101000001011010010000110101212212112111221121111211222112222122221212121221122122111121112222112121111111111111111", "positions_angstrom": [[6.911, 7.699, 11.59], [4.267, 9.809, 8.915], [3.54, 2.544, 16.131], [7.07, 1.694, 14.594], [0.43, 1.692, 10.63], [1.011, 0.326, 6.867], [6.202, 9.382, 6.994], [8.293, 0.061, 12.247], [4.406, 6.244, 7.336], [1.91, 1.123, 5.766], [3.037, 5.492, 7.727], [6.726, 3.792, 5.306], [10.164, 8.204, 6.755], [1.078, 6.759, 10.239], [9.01, 0.056, 13.693], [2.576, 7.062, 12.231], [8.416, 1.599, 11.723], [7.624, 4.59, 7.725], [2.081, 2.307, 15.433], [6.724, 10.13, 12.499], [3.446, 3.989, 16.948], [3.065, 1.003, 10.395], [8.337, 10.475, 7.985], [10.288, 6.881, 9.296], [7.386, 8.302, 9.033], [1.83, 3.898, 9.459], [8.675, 9.578, 11.012], [5.408, 3.419, 7.588], [9.9, 5.67, 8.29], [1.505, 7.936, 11.327], [6.241, 8.565, 12.803], [10.489, 1.35, 7.573], [3.357, 1.663, 6.293], [1.131, 3.254, 10.794], [8.288, 2.269, 6.653], [10.03, 3.833, 10.947], [2.071, 3.364, 12.047], [0.119, 4.228, 16.623], [8.023, 8.152, 10.514], [9.252, 4.658, 5.803], [2.946, 2.609, 7.574], [0.332, 9.541, 6.142], [2.335, 8.989, 10.398], [2.288, 4.052, 7.902], [7.985, 3.82, 6.334], [8.599, 2.178, 9.289], [9.416, 2.345, 10.678], [4.647, 9.438, 7.374], [2.774, 10.231, 9.492], [0.233, 6.815, 6.12], [1.908, 10.267, 8.092], [6.268, 4.406, 8.578], [8.918, 1.454, 7.891], [4.84, 5.424, 5.97], [8.33, 0.776, 15.076], [10.433, 8.205, 8.369], [0.554, 8.74, 12.278], [6.209, 3.848, 10.047], [7.622, 9.087, 7.648], [9.09, 6.986, 10.377], [4.16, 0.255, 6.52], [5.475, 5.844, 8.545], [5.512, 1.905, 14.055], [4.175, 7.852, 7.126], [10.364, 5.351, 6.758], [8.543, 8.26, 6.595], [1.026, 4.237, 6.901], [3.494, 7.663, 13.457], [2.821, 8.7, 14.483], [4.233, 2.712, 5.376], [4.592, 0.572, 14.133], [5.255, 3.833, 5.992], [7.317, 9.418, 19.014], [5.632, 0.71, 24.41], [8.431, 0.628, 19.218], [5.636, 4.21, 24.42], [0.381, 0.708, 24.411], [7.087, 0.7, 20.782], [1.677, 9.451, 24.042], [-0.744, 7.787, 20.785], [5.744, 5.821, 20.429], [8.402, 2.458, 22.651], [4.591, 9.532, 18.742], [-0.589, 2.112, 18.588], [1.777, 0.799, 20.495], [8.074, 7.71, 24.463], [5.68, 5.957, 22.458], [6.025, 2.43, 20.317], [6.892, 4.207, 20.22], [5.677, 9.46, 22.453], [3.373, 4.064, 19.006], [-0.724, 0.734, 20.788], [-0.65, 9.527, 18.728], [7.269, 6.854, 19.806], [5.682, 2.466, 22.456], [3.191, 7.306, 17.117], [0.381, 5.979, 20.344], [0.429, 5.954, 22.458], [1.679, 2.454, 24.044], [5.633, 7.711, 24.412], [5.833, 9.562, 20.36], [7.183, 2.055, 18.645], [6.929, 9.457, 24.037], [3.149, 9.453, 22.651], [9.515, 0.708, 22.937], [6.93, 2.456, 24.041], [1.796, 7.49, 20.201], [6.93, 5.957, 24.044], [1.678, 5.952, 24.046], [9.514, 7.707, 22.938], [2.822, 7.704, 24.469], [3.258, 0.723, 19.033], [2.827, 4.202, 24.47], [4.508, 0.621, 20.758], [4.263, 7.704, 22.941], [3.769, 1.109, 16.937], [3.152, 5.954, 22.658], [0.533, 2.433, 16.787], [0.381, 7.704, 24.414], [-0.982, 4.207, 22.941], [4.497, 2.439, 19.012], [0.667, 9.452, 20.251], [8.074, 0.704, 24.462], [8.401, 9.458, 22.645], [-0.422, 6.349, 18.572], [2.822, 0.699, 24.464], [0.432, 2.464, 22.457], [4.428, 5.848, 18.856], [-0.691, 4.179, 20.752], [4.688, 7.767, 20.739], [3.35, 7.884, 18.948], [4.268, 4.206, 22.945], [3.99, 6.291, 14.158], [0.572, 2.49, 20.239], [1.93, 2.375, 18.501], [3.154, 2.457, 22.657], [0.428, 9.455, 22.455], [8.077, 4.205, 24.464], [4.263, 0.704, 22.939], [4.4, 4.176, 20.854], [8.609, 7.8, 18.741], [0.385, 4.207, 24.419], [2.086, 9.532, 18.744], [8.402, 5.957, 22.654], [5.424, 2.587, 12.623], [9.535, 1.623, 15.737], [4.572, 9.657, 15.842], [7.811, 7.108, 17.027], [6.654, 7.996, 14.246], [1.693, 4.414, 20.006], [1.493, 6.226, 15.692], [2.015, 0.532, 12.879], [4.822, 2.929, 15.174], [8.404, 4.324, 18.133], [7.863, 10.045, 16.005], [4.235, 4.742, 11.811], [8.625, 8.131, 15.242], [5.639, 1.402, 10.386], [4.654, 8.483, 12.614], [5.336, 5.97, 16.216]]}, "run_times": ["melt and quench of 2 cells with the learned potential PET-MAD, 64 runs (160 atoms): 2,989 to 5,808 s each on 4 vCPUs (AMD EPYC, Intel Xeon).", "r²SCAN relaxation, 128 runs (160 atoms): 133 to 1,210 s each on 16 vCPUs (AMD EPYC, Intel Xeon).", "HSE06 single point, 4 runs (160 atoms): 426 to 1,100 s each on 16 vCPUs (AMD EPYC, Intel Xeon)."]}